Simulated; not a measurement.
{"formula": "Sr2Nb5O9", "space_group": "P4/mmm", "property": "phonon-limited electrical resistivity", "method": {"name": "An attempt at harmonic phonons and their coupling to the electrons by linear response in r²SCAN, without spin–orbit coupling", "program": "dft", "known_error": "In our tests, several metals that have been made had an imaginary phonon in PBEsol, and of the 48 that didn't, three had one in r²SCAN."}, "structure": {"cell": {"a": 4.15, "c": 12.038}, "sites": [["Sr", "2g", 0, 0, 0.1697], ["Nb", "1c", 0.5, 0.5, 0], ["Nb", "2e", 0, 0.5, 0.5], ["Nb", "2h", 0.5, 0.5, 0.3353], ["O", "1b", 0, 0, 0.5], ["O", "2f", 0, 0.5, 0], ["O", "2h", 0.5, 0.5, 0.1612], ["O", "4i", 0, 0.5, 0.3226]], "relaxed_in": "r²SCAN", "starting_structure": "a measured one from the Crystallography Open Database"}, "values": {"resistivity_300K_microohm_cm": null}, "ground_state": {"method": "r²SCAN", "program": "dft", "energy_above_hull_meV_per_atom": 17, "magnetic_order": "none"}, "notes_on_the_results": {"notes": ["No value is given. In r²SCAN it has an imaginary harmonic phonon, of 3.8i meV at q = (0.5, 0.5, 0) in the reciprocal axes of the cell that is given, but the energy's curvature along that mode is only −0.057 eV/Å². That is small enough to be an error of the meshes or the functional. In that phonon, O has 100% of the atoms' mean square displacement. That displacement is 100% in the plane of a and b. Of the mean square motion between O and its nearest neighbours (Nb), nearly all is across the bonds. The run stops at the first phonon past about 2.5i meV, so any that it hadn't reached may be more strongly imaginary. There were 3 runs, in which the phonons' mesh, the k-points and the Fermi surface's mesh stood for supercells of the following widths. At 12, 36 and 96 Å, some phonons came out imaginary between the calculated wavevectors. At 17, 33 and 100 Å, a calculated phonon was imaginary, at 4.2i meV. At 17, 50 and 100 Å, a calculated phonon was imaginary, at 3.8i meV."]}, "run_times": {"this_property": ["r²SCAN single point, 2 runs (16 atoms): 8 s (50 k-points) and 16 s (432 k-points) on 4 vCPUs (AMD EPYC).", "r²SCAN relaxation (16 atoms, 243 k-points, 3 steps): 9 s on 16 vCPUs (AMD EPYC).", "r²SCAN DFPT electron–phonon coupling with its ground state, Boltzmann resistivity and Eliashberg equations, stopped early after an imaginary phonon, 3 runs (16 atoms): from 77 min (128 k-points, 16-point q-mesh) to 3.6 h (432 k-points, 16-point q-mesh) on 60 vCPUs (Intel Xeon), summing to 7.2 h.", "Together these used 434 vCPU-hours."]}}